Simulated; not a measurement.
{"formula": "MoSAt", "space_group": "F-43m", "property": "spin–orbit splittings at the band edges", "method": {"name": "r²SCAN with spin–orbit coupling", "program": "dft", "known_error": "In our tests on 11 semiconductors with no atom heavier than tellurium, r²SCAN's split-off energies were typically 5% under the measured ones (in Carrier and Wei, arXiv:cond-mat/0403409), while its gaps are usually too narrow, and its spin splittings have had only one test against measurement (Sakano et al., arXiv:1205.3005)."}, "notes": ["The bands, and so the gap, were made self-consistent with spin–orbit coupling, with no atom moved.", "Coordinates of k are in the reciprocal axes of the conventional cell.", "The remaining notes are on the crystal's structure and ground state.", "Nearly all the compounds of At from which the hull is built are copies of like elements' compounds, so a missing competing phase is likelier than usual.", "Spin–orbit coupling, left out unless a result names it, is strong in At. In our r²SCAN tests it raised four astatides' formation energies by 0.2 eV per At atom, lowered KAtF₄'s by as much, and narrowed the astatides' gaps by up to 0.9 eV.", "The ground state's two gaps alone don't show whether spin–orbit coupling has inverted the bands.", "With spin–orbit coupling a gap in r²SCAN+rVV10 is usually too narrow, unless the bands are inverted, so it needn't be nearer the real one than the gap without."], "caution": "Some of these results are doubtful; see the notes after them.", "structure": {"cell": {"a": 10.597}, "sites": [["Mo", "16e", 0.0923, 0.0923, 0.0923], ["S", "16e", 0.8747, 0.8747, 0.8747], ["At", "16e", 0.3753, 0.3753, 0.3753]], "relaxed_in": "r²SCAN+rVV10", "starting_structure": "a guess, made by putting other elements into another crystal's structure, with its cell estimated from like compounds, by learned potentials and a fit to DFT's volumes"}, "values": {"r²SCAN_gap_without_the_coupling_eV": 0.72, "r²SCAN_gap_with_the_coupling_eV": 0.38, "valence_top_at": "near k = (0.08, 0.08, 0.08)", "conduction_bottom_at": "near k = (1, 0.02, 0.01)", "valence_spin_splitting_meV": 99, "conduction_spin_splitting_meV": 6, "conduction_spin_splitting_coefficient_α_eV_Å": 0.21}, "ground_state": {"method": "r²SCAN+rVV10", "program": "dft", "energy_above_hull_meV_per_atom": 0, "magnetic_order": "none"}, "notes_on_the_results": {"notes": ["In so narrow a gap the coupling may have inverted the bands, which this calculation doesn't check.", "r²SCAN's gap with the coupling, 0.38 eV, is well under HSE06's with spin–orbit coupling, 0.77, which can make the spin splittings many times too large.", "Without the coupling, the valence edge at Γ is a threefold level. With it, the second pair of levels there lies under 1 meV lower than the first, and the third 489 meV lower. The closest fit to one threefold level has a split-off energy of 489 meV. That doesn't count as a value, since without the coupling another level lies 878 meV lower, and the coupling here may be strong enough to mingle the two.", "Without the coupling, the conduction edge isn't a threefold level that lies clear of the other bands, so it gets no split-off energy.", "Spins at the valence edge: the band's two branches lie 99 meV apart. The edge lies 0.080 Å⁻¹ from Γ, where time reversal makes them meet, and 35 meV higher than the band there. At Γ the level is fourfold, or nearly, so no one linear coefficient describes it. In the directions that were tried, a step of 0.004 Å⁻¹ parts the two levels nearest the gap as an α of up to 0.31 eV Å would, which doesn't count.", "Spins at the conduction edge: the band's two branches lie 5.9 meV apart. The edge lies 0.014 Å⁻¹ from X, where time reversal makes them meet, and 1.4 meV lower than the band there. Near X they part by 2αk, with a linear coefficient α of 0.21 eV Å across [1 0 0] and next to nothing along it. The spins turn the opposite way to k as k goes round the point, in Dresselhaus's pattern. Their component along any one axis makes up at most 50% of their squared length, with each direction of k weighted by its splitting squared. The points that are equivalent to it, or nearly, have other axes, and over them all the share is 33%. Rashba's pattern makes up 0% of the spins' squared length, with the same weights.", "The remaining notes are on the crystal's structure and ground state.", "At its size, the gap in r²SCAN+rVV10 is typically 20 to 40% too narrow, by our tests, and can be under half the real one."]}, "run_times": {"this_property": ["r²SCAN single point, 2 runs (12 atoms): 9 s (3×3×3 k-mesh) and 18 s (5×5×5 k-mesh) on 4 vCPUs (Intel Xeon).", "r²SCAN single point with band energies, 3 runs (12 atoms, 5×5×5 k-mesh): from 25 s (bands at 6 k-points) to 53 s (bands at 33 k-points) on 4 vCPUs (Intel Xeon), summing to 1.8 min.", "r²SCAN+SOC single point with band energies (12 atoms, 4×4×4 k-mesh, with a search for the band edges over many further k-points): 5.1 min on 16 vCPUs (Intel Xeon).", "Together these used 90 vCPU-minutes."]}}